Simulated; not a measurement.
{"what": "The passage of one Bi atom through monolayer 1T-SnS₂ with one S vacancy in the upper face.", "series": ["Metals through monolayer 1T-SnS₂ with one S vacancy in the upper face (the metal changes)", "Bi through openings in monolayer 1T-SnS₂ (the opening changes)", "Bi through sheets with one chalcogen vacancy in the upper face (the sheet changes)"], "method": "Plane-wave PAW DFT in our DFT code, with a smooth cutoff about 330 eV, Gaussian smearing of 0.01 eV, a dipole correction and a search for lower electronic states at each minimum and top. Structures, and every value that names no other method, are from r²SCAN+rVV10 on Γ alone, at its own lattice constant. The values of HSE06+rVV10, rev-vdW-DF2, RPBE are single points at those structures, and not their own minima or saddles. HSE06's rVV10 has our DFT code's own fitted damping. RPBE has no dispersion. Each value under energies includes the change that r²SCAN+rVV10 gave on a Γ-centred 3×3 k-mesh. The periodic cell is neutral, with one guest, and the sheet free-standing, with no substrate, metal film or field. Energies are static, with no zero-point or thermal terms, and with collinear spin and no spin–orbit coupling.", "search": "The learned potential PET-MAD-S 1.6 proposed the structures: it dropped the atom on up to ten spots of each face (or of one, where they're alike) and put it at 16 random places in the sheet, all within 2.7 Å of the defect's middle, and relaxed 12 ways through, of which 3 had their minima relaxed in DFT. The minima and tops given here were then relaxed in r²SCAN+rVV10, with every atom free and the cell fixed, the tops by a climbing elastic band. The atom was also dropped into the widest channel in r²SCAN+rVV10 itself. The path is the lowest over all those hops, which may be joined through copies by symmetry. Hops that looked far lower than the highest weren't climbed. No path was tried on which the atom stays behind in place of one of the sheet's, so a lower route may exist. The landings and the path were chosen on the coarser k-mesh. In choosing the deepest minimum, one more within 0.15 eV of the lowest was also compared on the finer one.", "lab_check": "The barriers are unchecked, as we found no measured one for a metal's passage through a known opening. Against related measurements, mostly on supported sheets or bulk crystals, r²SCAN+rVV10 missed two of our marks. Taking a top under the free atom's energy plus 0.3 eV as passable, it gave 4 of 5 reported outcomes (3 of them inferred with DFT's help), but not the only one that was blocked, Au at bilayer silica. For K on graphene it gave a binding 46% (0.46 eV) stronger, and a height just over 7% lower, than those on graphite, against marks of 25% and 7%. It met our marks on 6 bond lengths in graphene's holes (1.2% off on average; 4 are EXAFS fits of N-doped carbon powders) and on adatoms' sites and magnetism (5 of 6 right, but not Co's site).", "known_errors": "The search can miss a lower path or minimum. A second one, with other random starts and twice the effort, moved 5 of 58 random cases' barriers by over 0.1 eV: one down by 0.4 eV (53%), and four up by 8 to 14%. Another learned potential led DFT to a barrier over 0.1 eV lower in 2 of 27 (by 4 to 5%), and to such a deeper minimum in 1 of 28 (by 7% of its binding). Cells about twice as large moved 10 barriers by 0.05 eV on average (1.5% of their mean, but 45% of the smallest), and their binding energies by up to 7%, though the cases that depend most on the k-mesh weren't among them. In 4 cases VASP, on the same structures, differed by up to 0.02 eV in the barrier (at most 8%) and up to 0.13 eV in the binding energy (29% of that one).", "definitions": "A minimum counts if the guest has pulled none of the sheet's atoms from its place and lies within 3.5 Å of the defect's axis, or else only where no other was found. A landing is the lowest such one that an atom dropped from that side relaxed into, which can lie within the sheet, or at which the proposed paths stopped at over 2.0 Å from the middle on that side, if the way from there has the same top. A barrier is the path's top over that landing, so it leaves out the energy to get away again afterwards. The binding energy is the free atom's and the empty sheet's, less that of the deepest minimum that counts, which needn't lie on the path. A height is over the sheet's middle plane, as that lies about the atom. The solid metal is rhombohedral Bi. An atom is out of its place if it has lost over half of its bonds or, except at a landing, if the guest has taken its site. Such exchanges weren't searched for, and can lie much deeper.", "doubts": ["Some of these results are doubtful; see the notes after them."], "empty_sheet": {"cell": "Sn16S31", "unstrained_lattice_constant_A": 3.655, "faces_are_alike": false, "widest_straight_channel_radius_to_the_nuclei_A": 1.97, "cell_moment_muB": {"r²SCAN+rVV10": 0.0, "HSE06+rVV10": 0.0, "rev-vdW-DF2": 0.0, "RPBE": 0.0}, "highest_filled_and_lowest_empty_level_from_the_upper_vacuum_eV": {"r²SCAN+rVV10": [-6.21, -5.1], "HSE06+rVV10": [-6.47, -4.92]}, "about": "This is the lowest form that was found from starts near the plain cut. One whose atoms have hopped to other sites could be lower.", "largest_move_as_the_opening_relaxed_A": 0.54}, "free_atom_moment_muB": {"r²SCAN+rVV10": 3.0, "HSE06+rVV10": 3.0, "rev-vdW-DF2": 3.0, "RPBE": 3.0}, "outcome": "On the way from below the atom meets a trap, out of which it has to climb about 2.0 eV in r²SCAN+rVV10, more than the barrier from that side.", "energies": {"barrier_from_above_eV": {"r²SCAN+rVV10": 2.45, "HSE06+rVV10": 2.35, "rev-vdW-DF2": 1.93, "RPBE": 2.04}, "barrier_from_below_eV": {"r²SCAN+rVV10": 1.76, "HSE06+rVV10": 1.62, "rev-vdW-DF2": 2.02, "RPBE": 2.14}, "binding_energy_eV": {"r²SCAN+rVV10": 2.25, "HSE06+rVV10": 2.43, "rev-vdW-DF2": 2.21, "RPBE": 1.37}, "top_over_the_free_atom_eV": {"r²SCAN+rVV10": 0.2, "HSE06+rVV10": -0.08, "rev-vdW-DF2": -0.29, "RPBE": 0.67}, "deepest_minimum_over_the_solid_metal_eV": {"r²SCAN+rVV10": 0.3}, "top_over_the_solid_metal_eV": {"r²SCAN+rVV10": 2.74}, "deepest_minimum_over_an_adatom_on_the_perfect_sheet_eV": {"r²SCAN+rVV10": -1.51, "HSE06+rVV10": -1.52, "rev-vdW-DF2": -0.79, "RPBE": -0.93}, "top_over_an_adatom_on_the_perfect_sheet_eV": {"r²SCAN+rVV10": 0.93, "HSE06+rVV10": 0.83, "rev-vdW-DF2": 1.13, "RPBE": 1.12}}, "agreement": {"barrier_from_above": "The 4 functionals span 0.52 eV (21% of r²SCAN+rVV10's value), and agree on the sign.", "binding_energy": "The 4 functionals span 1.06 eV (47% of r²SCAN+rVV10's value), and agree on the sign.", "top_over_the_free_atom": "The 4 functionals span 0.96 eV (480% of r²SCAN+rVV10's value), and differ in sign."}, "rates": {"about": "log₁₀ of the passages a second of an atom at the upper landing, by Arrhenius's law with an assumed, and not calculated, attempt frequency of 10¹³ per second. It leaves out getting away on the far side, and the atom's leaving by easier ways.", "at_100_C": {"r²SCAN+rVV10": -20.1, "HSE06+rVV10": -18.7, "rev-vdW-DF2": -13.1, "RPBE": -14.6, "spread_in_decades": 7.0}, "at_400_C": {"r²SCAN+rVV10": -5.3, "HSE06+rVV10": -4.6, "rev-vdW-DF2": -1.4, "RPBE": -2.3, "spread_in_decades": 3.9}}, "landing_from_above": {"height_A": 2.14, "nearest_neighbours_A": {"Sn": [2.92, 2.92]}, "guest_hirshfeld_moment_muB": 0.54, "guest_bader_charge_e": 0.14, "largest_move_of_a_sheet_atom_A": 0.51, "cell_moment_muB": {"r²SCAN+rVV10": 1.0, "HSE06+rVV10": 1.0, "rev-vdW-DF2": 1.0, "RPBE": 1.0}, "highest_filled_and_lowest_empty_level_from_the_upper_vacuum_eV": {"r²SCAN+rVV10": [-5.99, -5.34], "HSE06+rVV10": [-6.23, -5.22]}}, "landing_from_below": {"height_A": -2.95, "nearest_neighbours_A": {"S": [2.5, 2.58, 2.58]}, "guest_hirshfeld_moment_muB": 0.04, "guest_bader_charge_e": 1.19, "sheet_bonds_opened": ["S–Sn from 2.55 to 3.06 Å"], "largest_move_of_a_sheet_atom_A": 0.58, "cell_moment_muB": {"r²SCAN+rVV10": 1.0, "HSE06+rVV10": 1.0, "rev-vdW-DF2": 1.0, "RPBE": 1.0}, "highest_filled_and_lowest_empty_level_from_the_upper_vacuum_eV": {"r²SCAN+rVV10": [-5.61, -5.31], "HSE06+rVV10": [-5.74, -5.14]}}, "top_of_the_path": {"height_A": 1.55, "nearest_neighbours_A": {"S": [2.62], "Sn": [2.96, 3.05]}, "guest_hirshfeld_moment_muB": 0.38, "guest_bader_charge_e": 0.35, "largest_move_of_a_sheet_atom_A": 2.06, "cell_moment_muB": {"r²SCAN+rVV10": 1.0, "HSE06+rVV10": 1.0, "rev-vdW-DF2": 1.0, "RPBE": 1.0}, "highest_filled_and_lowest_empty_level_from_the_upper_vacuum_eV": {"r²SCAN+rVV10": [-5.72, -5.43], "HSE06+rVV10": [-5.89, -5.35]}, "energy_of_bending_the_sheet_alone_eV": 2.62}, "path": {"about": "From above to below, in r²SCAN+rVV10, without the finer mesh. Energies count from the landing from above, and the images' include the smearing's entropy.", "steps": [{"minimum_eV": 0.0, "height_A": 2.14, "nearest_neighbours_A": {"Sn": [2.92, 2.92]}}, {"hop": "climbed", "top_eV": 0.24, "images_height_A": [2.14, 2.08, 2.02, 2.15, 2.38], "images_eV": [0.0, 0.05, 0.24, 0.15, 0.05], "images_cell_moment_muB": [1.0, 1.0, 1.0, 1.0, 1.0]}, {"minimum_eV": 0.05, "height_A": 2.38, "nearest_neighbours_A": {"S": [2.61, 2.66], "Sn": [2.85]}}, {"hop": "climbed", "top_eV": 2.19, "images_height_A": [2.38, 2.03, 2.13, 2.12, 1.61, 1.55, 1.23, 0.7, -0.03], "images_eV": [0.05, 0.25, 0.01, 0.5, 1.77, 2.19, 1.98, 1.24, 0.25], "images_cell_moment_muB": [1.0, 1.0, 1.0, 1.0, 1.0, 1.0, 1.0, 1.0, 1.0], "its_dips_relaxed": [{"minimum_eV": 0.0, "height_A": 2.14, "nearest_neighbours_A": {"Sn": [2.92, 2.92]}}]}, {"minimum_eV": 0.25, "height_A": -0.03, "nearest_neighbours_A": {"S": [2.62, 2.67, 2.68]}}, {"hop": "not climbed, as it looked far lower than the highest"}, {"minimum_eV": 0.2, "height_A": -0.03, "nearest_neighbours_A": {"S": [2.6, 2.66, 2.72]}}, {"hop": "not climbed, as it looked far lower than the highest"}, {"minimum_eV": 0.63, "height_A": -0.68, "nearest_neighbours_A": {"S": [2.6, 2.62, 2.62], "Sn": [3.16]}}, {"hop": "climbed", "top_eV": 0.78, "images_height_A": [-0.68, -1.01, -2.36, -2.44, -2.58, -3.05, -3.35, -3.32], "images_eV": [0.63, 0.78, 0.61, 0.17, 0.37, 0.48, 0.54, 0.47], "images_cell_moment_muB": [1.0, 1.0, 1.0, 1.0, 1.0, 1.0, 1.0, 1.0], "its_dips_relaxed": [{"minimum_eV": 0.16, "height_A": -2.44, "nearest_neighbours_A": {"S": [2.64, 2.71, 2.72], "Sn": [2.91]}}]}, {"minimum_eV": 0.47, "height_A": -3.32, "nearest_neighbours_A": {"S": [2.48, 2.55]}}, {"hop": "climbed", "top_eV": 0.48, "images_height_A": [-3.32, -3.15, -3.06, -2.96, -2.95], "images_eV": [0.47, 0.48, 0.47, 0.4, 0.39], "images_cell_moment_muB": [1.0, 1.0, 1.0, 1.0, 1.0]}, {"minimum_eV": 0.39, "height_A": -2.95, "nearest_neighbours_A": {"S": [2.5, 2.58, 2.58]}}], "crosses_this_far_from_the_axis_A": 1.8, "higher_paths_tops_eV": [2.51, 2.51]}, "structures": {"about": "Cartesian positions in Å, from r²SCAN+rVV10, of the guest and of 24 of the sheet's atoms about its way.", "cell": [[14.62, 0.0, 0.0], [-7.31, 12.662, 0.0], [0.0, 0.0, 17.0]], "empty": ["Sn -1.66 0.96 0.51", "S -1.89 -1.12 -1.50", "Sn -3.61 4.19 0.14", "S -1.78 3.39 1.67", "S -3.45 1.99 -1.14", "Sn -0.08 -2.30 -0.35", "S 1.70 -3.05 1.30", "S 0.00 -4.39 -1.63", "Sn 1.95 1.22 -0.35", "S 3.49 0.05 1.30", "S 1.73 -1.00 -1.58", "Sn -0.02 4.22 0.03", "S 1.86 3.09 1.40", "S 0.03 2.20 -1.50", "S -1.86 5.27 -1.41", "Sn 3.62 -2.09 -0.10", "Sn 3.67 4.26 -0.01", "S 3.81 2.20 -1.63", "S 1.82 5.29 -1.45", "Sn -5.43 1.03 0.14", "S -3.83 -0.15 1.67", "S -5.50 -1.03 -1.41", "Sn -3.67 -2.10 0.03", "S -1.75 -3.16 1.40"], "landing_from_above": ["Bi -0.01 -0.01 2.15", "Sn -1.82 1.06 0.13", "S -1.84 -1.06 -1.38", "Sn -3.65 4.24 0.00", "S -1.84 3.30 1.49", "S -3.61 2.08 -1.38", "Sn 0.01 -2.11 0.11", "S 1.94 -3.24 1.48", "S 0.00 -4.17 -1.39", "Sn 1.88 1.08 -0.19", "S 3.62 0.01 1.40", "S 1.83 -1.08 -1.51", "Sn -0.01 4.22 -0.03", "S 1.82 3.12 1.40", "S -0.02 2.11 -1.50", "S -1.84 5.27 -1.50", "Sn 3.65 -2.13 -0.04", "Sn 3.66 4.24 -0.04", "S 3.71 2.14 -1.55", "S 1.83 5.28 -1.49", "Sn -5.49 1.05 0.04", "S -3.76 -0.02 1.56", "S -5.47 -1.05 -1.43", "Sn -3.65 -2.11 0.07", "S -1.89 -3.24 1.56"], "landing_from_below": ["Bi -0.16 -0.09 -3.09", "Sn -1.78 1.00 0.17", "S -2.01 -1.16 -1.80", "Sn -3.66 4.21 0.04", "S -1.80 3.30 1.53", "S -3.61 2.08 -1.36", "Sn -0.02 -2.04 0.17", "S 1.96 -3.21 1.53", "S -0.01 -4.17 -1.36", "Sn 1.92 1.11 -0.38", "S 3.57 0.01 1.32", "S 1.96 -1.02 -1.93", "Sn -0.03 4.30 0.06", "S 1.79 3.09 1.32", "S 0.10 2.21 -1.93", "S -1.83 5.28 -1.45", "Sn 3.71 -2.17 0.06", "Sn 3.67 4.24 -0.05", "S 3.81 2.20 -1.61", "S 1.80 5.30 -1.47", "Sn -5.47 1.05 0.06", "S -3.75 -0.07 1.58", "S -5.46 -1.09 -1.38", "Sn -3.76 -2.17 0.20", "S -1.93 -3.21 1.58"], "top_of_the_path": ["Bi -0.15 0.37 1.59", "Sn -2.82 1.52 2.11", "S -1.95 -1.16 -1.58", "Sn -3.62 4.30 0.29", "S -1.71 3.88 2.02", "S -3.28 1.91 -0.49", "Sn -0.08 -2.05 -0.26", "S 1.81 -3.03 1.22", "S 0.04 -4.25 -1.61", "Sn 2.17 1.13 -0.53", "S 3.59 0.03 1.15", "S 1.85 -1.04 -1.78", "Sn 0.06 4.22 0.24", "S 2.06 3.12 1.36", "S -0.21 1.69 -0.67", "S -1.80 5.11 -1.34", "Sn 3.66 -2.14 -0.29", "Sn 3.74 4.31 -0.11", "S 3.88 2.25 -1.81", "S 1.76 5.12 -1.52", "Sn -5.52 0.97 0.18", "S -4.27 -0.56 1.80", "S -5.49 -0.97 -1.52", "Sn -3.65 -2.15 -0.12", "S -1.79 -3.18 1.35"]}, "notes_on_the_results": {"doubts": ["The finer k-mesh moved r²SCAN+rVV10's barrier from 2.20 to 2.45 eV, so it probably depends on the cell's size too."]}, "run_times": ["relaxation with r²SCAN+rVV10 in our DFT code (3 atoms): 7 s on 8 vCPUs (AMD EPYC).", "starting structures, relaxed by the learned potential PET-MAD-S 1.6 (47 atoms): 28 s on 4 vCPUs (AMD EPYC).", "r²SCAN+rVV10 relaxations in our DFT code, with searches for lower electronic states, 28 runs (47 to 48 atoms): 24 to 253 s each on 16 vCPUs (AMD EPYC, Intel Xeon).", "a search for resting places and paths, by the learned potential PET-MAD-S 1.6 (48 atoms): 654 s on 8 vCPUs (AMD EPYC).", "r²SCAN+rVV10 climbing elastic band in our DFT code, with a search for lower electronic states at its top, 6 runs (48 atoms): 232 to 1,205 s each on 16 vCPUs (AMD EPYC, Intel Xeon).", "single points in our DFT code, with searches for lower electronic states, by r²SCAN+rVV10, rev-vdW-DF2, RPBE, 6 runs (1 to 48 atoms): 45 to 388 s each on 16 vCPUs (AMD EPYC, Intel Xeon, Intel Xeon 6975P-C).", "HSE06+rVV10 single point in our DFT code, started from r²SCAN+rVV10's, with searches for lower electronic states, 3 runs (48 atoms): 17 to 23 s each on one H100.", "single points in our DFT code, with searches for lower electronic states, by r²SCAN+rVV10 (47 atoms): 43 s on 16 vCPUs (Intel Xeon).", "HSE06+rVV10 single point in our DFT code, started from r²SCAN+rVV10's, with searches for lower electronic states, 2 runs (1 to 47 atoms): 12 to 17 s each on one H200.", "r²SCAN+rVV10 relaxation of the solid metal in our DFT code (2 atoms): 10 s on 8 vCPUs (AMD EPYC)."]}